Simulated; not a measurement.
{"formula": "La2InRhO6", "space_group": "P2_1/c", "property": "electronic permittivity and Born charges", "method": {"name": "HSE06 perturbation theory, with the ions held, on the structure from r²SCAN", "program": "dft", "known_error": "In our tests of HSE06 on 19 crystals without moments, the electronic permittivity was typically 2% from the measured one, and at worst 35% too low."}, "notes": ["The indices and the reflectance, at normal incidence, hold well below the gap and above the vibrations, and the polarisability is by Clausius and Mossotti's relation. A single permittivity is a mean over directions, and the single index and the reflectance follow from the mean electronic permittivity. The principal indices are listed lowest first, and the birefringence is their spread.", "Tensors have x along a and y in the plane of a and b, and a Born tensor is that of the atom at its site's listed position, with a row for each direction of the field. An element's sites are numbered in the structure's order.", "The structure's stability wasn't tested in HSE06.", "The remaining notes are on the crystal's structure and ground state.", "The gap of an oxide of Zn, Cd, In or tetravalent Sn in r²SCAN is often half the real one."], "structure": {"cell": {"a": 5.643, "b": 5.835, "c": 9.778, "beta": 124.56}, "sites": [["La", "4e", 0.2655, 0.0552, 0.7503], ["In", "2a", 0, 0, 0], ["Rh", "2d", 0.5, 0, 0.5], ["O", "4e", 0.1543, 0.0326, 0.2562], ["O", "4e", 0.257, 0.698, 0.0524], ["O", "4e", 0.3612, 0.2071, 0.0543]], "relaxed_in": "r²SCAN", "starting_structure": "a calculated one from the Alexandria database"}, "values": {"electronic_permittivity": 4.96, "refractive_index": 2.23, "principal_refractive_indices": [2.208, 2.233, 2.238], "birefringence": 0.03, "reflectance_below_the_gap": 0.144, "electronic_polarisability_Å3_per_formula_unit": 18.0, "electronic_permittivity_tensor": [[4.98, 0, -0.03], [0, 5.01, 0], [-0.03, 0, 4.89]], "born_charges_e": [{"site": "La", "mean": 4.23, "tensor": [[4.38, -0.31, -0.17], [-0.23, 4.29, 0.09], [0.05, 0.26, 4.03]]}, {"site": "In", "mean": 3.78, "tensor": [[3.73, -0.26, 0.36], [0.14, 3.84, 0.09], [-0.21, 0.16, 3.75]]}, {"site": "Rh", "mean": 2.31, "tensor": [[2.31, -0.17, -0.14], [-0.01, 2.33, -0.05], [0.14, -0.02, 2.31]]}, {"site": "O1", "mean": -2.43, "tensor": [[-2.39, -0.33, -0.28], [-0.35, -1.91, 0.16], [-0.36, 0.08, -3.0]]}, {"site": "O2", "mean": -2.42, "tensor": [[-2.71, 0.46, 0.12], [0.5, -2.52, 0.01], [0.16, 0.08, -2.04]]}, {"site": "O3", "mean": -2.42, "tensor": [[-2.3, -0.48, 0.22], [-0.41, -2.95, 0.4], [0.18, 0.35, -2.03]]}]}, "ground_state": {"method": "r²SCAN", "program": "dft", "energy_above_hull_meV_per_atom": 13, "magnetic_order": "none"}, "run_times": {"this_property": ["HSE06 single point (20 atoms, 24 k-points): 15 s on 16 vCPUs (AMD EPYC).", "HSE06 DFPT permittivity and Born charges with their ground state (20 atoms, 24 k-points, further k-points of its own for the field's response): 3.0 min on 16 vCPUs (Intel Xeon).", "Together these used 53 vCPU-minutes."]}}